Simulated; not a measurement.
{"formula": "UNi4Sn", "space_group": "F-43m", "property": "plasma frequency and Fermi velocity", "method": {"name": "r²SCAN", "program": "The DFT code and BoltzTraP2 26.3.1", "known_error": "In our tests on 28 metals, its plasma frequencies missed the measured ones by 13% in the median and were mostly too high, most of all in the magnets Fe and FeSn, at 1.7 and 2.6 times the measured."}, "notes": ["BoltzTraP2 interpolated the bands from 280 irreducible k-points. The sums over the Fermi surface are at 300 K, without spin–orbit coupling, averaged over magnetic domains. The plasma frequency is Drude's, unscreened. All electrons are taken to have one mean free path λ, which isn't calculated. Correlations that make electrons heavier are left out.", "In reality an actinide's 5f bands are much changed by spin–orbit coupling and by correlation, which are left out, so these figures are only a rough guide wherever those bands reach the Fermi level.", "These are the figures of the magnetic order that is given, and can change much with that order.", "The remaining notes are on the crystal's structure and ground state.", "A partly filled 5f shell has several states in r²SCAN, and a calculation can end in one that is up to 0.1 eV per atom above the lowest, with another gap and another ranking of the magnetic orders. In our tests, r²SCAN's volumes for metals with moments on uranium ran from 4% too small to 7% too large.", "DFT can miss strong correlation in the 5f bands of uranium, so the real states at the Fermi level may be quite different.", "r²SCAN can give a metal moments that are too large, or that the real one lacks, and can choose the wrong order."], "caution": "The crystal's structure or ground state is in some doubt; see the notes after the results.", "values": {"plasma_frequency_eV": 1.68, "rms_fermi_velocity_1e5_m_per_s": 1.37, "resistivity_times_mean_free_path_1e-16_ohm_m2": 27.3}, "structure": {"cell": {"a": 7.012}, "sites": [["U", "4a", 0, 0, 0], ["Ni", "16e", 0.6241, 0.6241, 0.6241], ["Sn", "4c", 0.25, 0.25, 0.25]], "relaxed_in": "r²SCAN", "starting_structure": "a calculated one from the Materials Project"}, "ground_state": {"method": "r²SCAN", "program": "dft", "energy_above_hull_meV_per_atom": 31, "magnetic_order": "antiferromagnetic", "kind_of_order_is_decided_in_this_method": false}, "notes_on_the_results": {"notes": ["On their own k-mesh, these sums have 0.83 states per eV and atom at the Fermi level.", "The remaining notes are on the crystal's structure and ground state.", "The ground state's moments on uranium are the spins alone, without the orbital moments that spin–orbit coupling brings. The real moments on uranium, and their order, may be quite different, and in many such metals they vanish.", "The magnetic order is undecided, since the lowest states are too close to rank with confidence.", "In its magnetic order, a distortion strains the crystal by up to 0.4%, which is averaged out in the structure that is given."]}, "run_times": {"this_property": ["r²SCAN single point with band energies, 5 runs (12 atoms, 512 k-points, spin-polarised): from 50 s (bands at 60 k-points) to 1.8 min (bands at 320 k-points) on 16 vCPUs (AMD EPYC), summing to 7.1 min.", "BoltzTraP2, band interpolation and Boltzmann transport, 3 runs (12 atoms, 18 bands): from 4 s (60 irreducible k-points) to 6 s (280 irreducible k-points) on 4 vCPUs (AMD EPYC), summing to 15 s.", "Together these used 1.9 vCPU-hours."]}}